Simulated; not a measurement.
{"formula": "SrAlF5", "space_group": "P2_1/c", "property": "elastic stiffness", "method": {"name": "r²SCAN, from the stresses under strains of about 1% with the atoms relaxed, at 0 K", "program": "dft", "known_error": "In our tests of r²SCAN on semiconductors and insulators without moments, the bulk modulus was typically 6% from the measured one (167 crystals), and the shear modulus 4%, mostly too high (57)."}, "notes": ["The constants are the independent ones, in Voigt's notation, with x along a and y in the plane of a and b.", "The first three moduli are a polycrystal's, as Hill's means of Reuss's and Voigt's bounds, and they give the sound speeds and the Debye temperature. The hydrostatic bulk modulus is a single crystal's, in the limit of zero pressure. The minimum conductivity is Cahill's estimate of what vibrations alone would carry in the same solid fully disordered, at high temperature, and isn't the crystal's.", "An elastically stable crystal can still have unstable vibrations.", "The remaining notes are on the crystal's structure and ground state.", "The gap of a halide in r²SCAN is typically 25 to 35% too narrow, by our tests."], "values": {"bulk_modulus_GPa": 71.7, "shear_modulus_GPa": 35.6, "young_modulus_GPa": 91.6, "poisson_ratio": 0.29, "elastically_stable": true, "elastic_constants_GPa": {"C11": 139, "C12": 37.6, "C13": 54.4, "C22": 147, "C23": 33.4, "C33": 119, "C44": 26.2, "C55": 52.4, "C66": 23.8, "C15": -5.6, "C25": -8.3, "C35": -14.5, "C46": -8.7}, "density_g_per_cm3": 3.93, "hydrostatic_bulk_modulus_GPa": 70.5, "bulk_modulus_bounds_GPa": [70.5, 72.9], "shear_modulus_bounds_GPa": [32.0, 39.1], "universal_anisotropy_index": 1.1, "bulk_over_shear_modulus": 2.02, "young_moduli_along_x_y_z_GPa": [111, 132, 93.1], "linear_compressibilities_along_x_y_z_per_TPa": [3.82, 4.71, 5.65], "longitudinal_sound_speed_km_per_s": 5.5, "transverse_sound_speed_km_per_s": 3.01, "mean_sound_speed_km_per_s": 3.35, "debye_temperature_K": 429, "minimum_lattice_thermal_conductivity_W_per_m_K": 1.2}, "structure": {"cell": {"a": 8.93, "b": 7.446, "c": 13.425, "beta": 127.51}, "sites": [["Sr", "4e", 0.1752, 0.2183, 0.3595], ["Sr", "4e", 0.2642, 0.7202, 0.5395], ["Al", "4e", 0.2961, 0.206, 0.6641], ["Al", "4e", 0.3052, 0.6962, 0.3133], ["F", "4e", 0.0747, 0.2142, 0.6367], ["F", "4e", 0.1179, 0.7303, 0.1507], ["F", "4e", 0.1517, 0.5616, 0.3314], ["F", "4e", 0.2226, 0.611, 0.8489], ["F", "4e", 0.2295, 0.0511, 0.5428], ["F", "4e", 0.2392, 0.1111, 0.0604], ["F", "4e", 0.3704, 0.0122, 0.7757], ["F", "4e", 0.3978, 0.1628, 0.3023], ["F", "4e", 0.458, 0.6901, 0.7865], ["F", "4e", 0.4906, 0.6811, 0.4766]], "relaxed_in": "r²SCAN", "starting_structure": "a measured one from the Crystallography Open Database"}, "ground_state": {"method": "r²SCAN", "program": "dft", "energy_above_hull_meV_per_atom": 0, "magnetic_order": "none"}, "run_times": {"this_property": ["r²SCAN relaxation in a fixed cell for the elastic constants, 9 runs (56 atoms, 32 k-points): from 21 s (1 step) to 58 s (5 steps) on 16 vCPUs (AMD EPYC), summing to 6.8 min."]}}